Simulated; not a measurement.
{"material": "amorphous SiO₂/largely crystalline HfO₂ with an oxide layer of 75% Nb and 25% Mg", "family": "dipole layers between amorphous silica and largely crystalline hafnia", "design": {"dopant": "Mg", "codopant": "Nb", "share": 75}, "added_cations_1e14_per_cm2": {"Mg": 1.81, "Nb": 5.44}, "method": "Learned potentials made this structure. NEP89 quenched the two films, and PET-MAD relaxed them, and then, with every mass set to 25 u, melted the middle of the stack at 5000 K, held it at 3200 K for 4.5 ps, cooled it to 1400 K in 9 ps and then to 100 K, and relaxed it. r²SCAN at 500 eV (PAW, Γ point, dipole correction) then relaxed it for up to 12 steps, towards 0.12 eV/Å. Atoms tagged 0 stayed where the potentials put them, and those tagged 2 moved as one body. The undoped stacks' and crystalline oxides' values were calculated beforehand in the DFT code, with the same PAW files. A threshold shift is the vacuum step of a blank, which is the same stack with a layer of HfO₂, less this stack's.", "check_against_measurements": "This method missed its check: for six elements, differences between mean shifts were 0.32 V off, where 0.25 was allowed and predicting no change gives 0.44. That supports a large change's direction, and not its size. The other quantities are unchecked. No measured shift was compared for Nb.", "limits": "There is no silicon channel, gate metal or fixed charge, and the layer was put at the interface by hand. The potentials have no explicit long-range electrostatics. PET-MAD's energies favour large dipoles more than r²SCAN's do, so it probably exaggerates differences between layers. The slab's free faces can set its gap. The melt's height is fixed by an assumed volume for each oxide, which the added thickness mostly repeats.", "note": "This is one small glass. Its step scatters from glass to glass by 0.6 to 1.2 V, depending on the layer, so only the mean of many is a prediction. A state's shares are as the DFT code divides it among the atoms, and another division would give other shares.", "zero_of_the_shifts": "The blank only adds HfO₂ to HfO₂, which should shift nothing, yet its vacuum step lies 0.26 ± 0.05 V from that of the stack with no layer, for an unknown cause. So the zero of these shifts is unsure by about that much, and those from the blank were mostly more negative than the measured ones. This layer's mean shift is negative from the blank and positive from the stack with no layer, so the calculation doesn't show which way it moves a threshold.", "threshold_shift_of_all_cells_V": {"mean": -0.23, "standard_error": 0.07, "cells": 128, "mean_from_the_stack_with_no_layer": 0.035}, "r2SCAN": {"vacuum_step_hafnia_less_silica_eV": 0.14, "slab_gap_eV": 2.534, "highest_filled_state_shares": {"O": 0.95, "Si": 0.0, "Hf": 0.05, "Nb": 0.0, "Mg": 0.0}, "lowest_empty_state_shares": {"O": 0.3, "Si": 0.01, "Hf": 0.02, "Nb": 0.68, "Mg": 0.0}, "threshold_shift_V": -2.002, "largest_force_left_eV_per_angstrom": 0.094, "dopants": {"Mg": {"effective_coordination_number": 4.23, "oxygen_bond_angstrom": 1.968, "share_of_its_oxygens_on_Si": 0.0, "share_of_its_oxygens_on_Hf": 0.67}, "Nb": {"effective_coordination_number": 3.97, "oxygen_bond_angstrom": 1.862, "share_of_its_oxygens_on_Si": 0.27, "share_of_its_oxygens_on_Hf": 0.36}}, "Si_O_Si_bridges": 45, "oxygens_on_one_Si": 6, "O_O_bonds": 0}, "structure_from_the_learned_potentials": {"cell_angstrom": [10.5, 10.5, 29.0], "elements": "O O O O Si O Si O O O O O Si O O Si Si Si O Si Si O O O Si O Si O O Si O O O Si O O O O O Si Si O O Si O O O O O Si Si O O O O O O Si Si O Si O O O Si Si O O Si O O Si O Hf Hf O O O O O O O O O O O O Hf O O Hf Hf O O O Hf Hf O O Hf O Hf Hf O Hf Hf Hf Hf O O Hf O Hf O O O O O O O O O O Hf O O O O Hf Hf Hf Hf O O O O Hf O Hf O O Hf O O O O Nb O Nb O O Nb O O O O O O Nb Nb O O O O O Mg Nb O Mg", "tags": "0100111100100001010001101111000100100000111011001000101111110001101011012121122222111221122212221112111211211122221211112111212221121222222121111111111111111111111111111", "positions_angstrom": [[7.958, 3.794, 7.406], [6.103, 8.45, 9.795], [5.118, 6.359, 5.106], [9.864, 5.05, 5.855], [2.873, 9.761, 9.271], [0.769, 2.867, 9.542], [3.185, 4.461, 10.712], [6.144, 10.129, 11.702], [9.252, 0.925, 7.557], [0.346, 1.408, 5.424], [1.922, 5.51, 10.851], [6.62, 9.999, 7.42], [1.799, 3.466, 8.368], [5.679, 4.941, 7.194], [5.818, 0.955, 5.246], [0.783, 6.638, 11.319], [1.825, 1.175, 6.102], [6.034, 8.508, 11.433], [1.164, 7.209, 6.312], [4.845, 2.131, 5.797], [5.746, 4.946, 5.562], [6.463, 3.73, 9.444], [6.295, 2.362, 11.52], [1.703, 10.051, 6.107], [0.844, 1.333, 10.095], [4.613, 7.981, 12.078], [8.174, 6.294, 11.433], [7.352, 4.895, 11.653], [5.318, 7.782, 7.435], [0.31, 5.913, 6.886], [3.46, 8.271, 5.761], [4.751, 4.727, 11.102], [8.858, 8.914, 8.586], [5.643, 9.071, 8.368], [2.807, 9.032, 10.685], [2.117, 8.838, 8.186], [7.311, 4.863, 5.097], [4.976, 3.59, 5.045], [1.847, 2.175, 7.39], [2.095, 8.552, 6.587], [9.44, 7.502, 9.136], [4.147, 9.901, 15.888], [7.622, 0.652, 9.754], [9.296, 1.217, 5.927], [1.466, 0.757, 16.433], [3.143, 3.882, 9.19], [4.357, 10.012, 8.686], [9.771, 6.56, 7.912], [8.278, 6.661, 9.871], [6.4, 3.652, 7.878], [5.002, 7.804, 5.835], [8.697, 2.614, 5.351], [0.278, 7.586, 10.088], [8.28, 0.032, 5.378], [10.168, 0.297, 9.812], [8.315, 0.904, 12.31], [1.716, 7.473, 12.392], [8.88, 0.047, 8.87], [7.063, 0.914, 11.28], [8.5, 3.956, 15.399], [6.719, 10.214, 5.782], [3.318, 1.574, 5.524], [5.481, 2.404, 7.307], [0.838, 1.369, 11.74], [8.562, 0.193, 13.738], [8.514, 4.124, 5.909], [2.23, 0.714, 9.552], [6.064, 8.851, 5.158], [6.2, 3.931, 10.999], [7.266, 7.558, 12.016], [1.253, 4.799, 7.619], [3.042, 8.478, 12.171], [6.34, 2.43, 22.131], [8.865, 9.433, 19.817], [7.804, 2.428, 23.524], [2.161, 6.022, 18.269], [10.229, 4.205, 20.278], [1.086, 5.93, 22.134], [1.087, 9.435, 22.131], [1.089, 2.433, 22.141], [9.062, 9.443, 21.933], [3.85, 7.684, 23.89], [7.372, 9.666, 14.196], [2.564, 2.838, 17.952], [2.42, 4.19, 20.06], [6.657, 4.176, 23.953], [3.814, 9.444, 21.934], [0.981, 0.534, 18.531], [9.009, 8.667, 16.072], [3.849, 4.182, 23.901], [5.226, 7.678, 22.424], [7.809, 5.927, 23.523], [4.767, 5.749, 17.927], [1.412, 7.683, 23.943], [9.065, 2.431, 21.942], [5.22, 0.68, 22.423], [1.949, 2.783, 16.112], [7.704, 7.734, 20.028], [7.532, 9.371, 18.114], [10.471, 0.683, 22.426], [4.941, 0.699, 20.322], [6.267, 7.608, 18.561], [3.583, 9.45, 19.816], [6.662, 7.678, 23.949], [3.584, 5.89, 19.785], [6.178, 0.682, 18.618], [7.809, 9.432, 23.52], [3.701, 2.542, 19.788], [10.241, 0.609, 20.286], [2.496, 0.799, 19.815], [2.559, 5.93, 23.52], [6.336, 9.43, 22.134], [2.557, 2.432, 23.528], [9.096, 4.182, 23.897], [6.167, 7.939, 16.453], [1.405, 0.68, 23.952], [0.008, 2.372, 18.448], [4.925, 4.278, 20.293], [7.731, 0.741, 19.89], [7.874, 2.512, 17.874], [9.096, 0.68, 23.898], [10.223, 7.746, 20.328], [5.23, 2.449, 18.466], [8.72, 5.873, 19.814], [6.654, 0.68, 23.949], [10.253, 9.4, 18.346], [3.847, 0.683, 23.897], [1.408, 4.184, 23.955], [10.474, 7.683, 22.421], [8.966, 2.451, 19.806], [1.024, 7.674, 18.771], [10.473, 4.18, 22.429], [10.156, 6.022, 18.395], [9.064, 5.933, 21.937], [9.101, 7.684, 23.89], [3.816, 5.928, 21.937], [2.558, 9.435, 23.518], [3.814, 2.435, 21.942], [5.221, 4.177, 22.428], [2.458, 7.662, 20.192], [6.338, 5.926, 22.138], [0.946, 4.341, 18.611], [4.974, 7.519, 20.162], [9.925, 9.763, 13.623], [7.275, 5.886, 18.362], [6.513, 0.65, 16.498], [1.787, 2.377, 12.969], [7.777, 4.044, 20.05], [7.593, 2.572, 16.043], [5.059, 6.128, 14.835], [9.795, 6.109, 11.886], [4.719, 4.999, 16.07], [3.237, 4.091, 15.374], [2.88, 3.302, 11.821], [0.719, 3.403, 13.973], [1.471, 8.507, 15.619], [10.08, 6.575, 14.449], [8.645, 1.289, 14.924], [7.152, 9.378, 16.103], [10.288, 8.297, 14.83], [0.65, 4.148, 16.548], [5.051, 9.473, 18.475], [2.671, 1.505, 14.355], [2.233, 9.3, 18.282], [2.846, 9.542, 13.357], [6.273, 4.179, 18.812], [2.597, 10.081, 15.224], [5.945, 3.518, 15.944], [10.157, 4.761, 15.024]]}, "structure_after_r2SCAN": {"cell_angstrom": [10.5, 10.5, 29.0], "elements": "O O O O Si O Si O O O O O Si O O Si Si Si O Si Si O O O Si O Si O O Si O O O Si O O O O O Si Si O O Si O O O O O Si Si O O O O O O Si Si O Si O O O Si Si O O Si O O Si O Hf Hf O O O O O O O O O O O O Hf O O Hf Hf O O O Hf Hf O O Hf O Hf Hf O Hf Hf Hf Hf O O Hf O Hf O O O O O O O O O O Hf O O O O Hf Hf Hf Hf O O O O Hf O Hf O O Hf O O O O Nb O Nb O O Nb O O O O O O Nb Nb O O O O O Mg Nb O Mg", "tags": "0100111100100001010001101111000100100000111011001000101111110001101011012121122222111221122212221112111211211122221211112111212221121222222121111111111111111111111111111", "positions_angstrom": [[7.958, 3.794, 7.406], [6.102, 8.458, 9.797], [5.118, 6.359, 5.106], [9.864, 5.05, 5.855], [2.876, 9.76, 9.275], [0.788, 2.859, 9.549], [3.214, 4.427, 10.742], [6.157, 10.114, 11.737], [9.252, 0.925, 7.557], [0.346, 1.408, 5.424], [1.966, 5.5, 10.954], [6.62, 9.999, 7.42], [1.799, 3.466, 8.368], [5.679, 4.941, 7.194], [5.818, 0.955, 5.246], [0.813, 6.646, 11.374], [1.825, 1.175, 6.102], [6.04, 8.501, 11.443], [1.164, 7.209, 6.312], [4.845, 2.131, 5.797], [5.746, 4.946, 5.562], [6.458, 3.693, 9.446], [6.424, 2.343, 11.56], [1.703, 10.051, 6.107], [0.879, 1.343, 10.163], [4.624, 7.963, 12.088], [8.2, 6.305, 11.469], [7.401, 4.886, 11.638], [5.318, 7.782, 7.435], [0.31, 5.913, 6.886], [3.46, 8.271, 5.761], [4.791, 4.679, 11.123], [8.858, 8.914, 8.586], [5.643, 9.071, 8.368], [2.83, 8.962, 10.644], [2.117, 8.838, 8.186], [7.311, 4.863, 5.097], [4.976, 3.59, 5.045], [1.847, 2.175, 7.39], [2.095, 8.552, 6.587], [9.465, 7.501, 9.152], [4.678, 9.73, 15.652], [7.683, 0.624, 9.814], [9.296, 1.217, 5.927], [2.285, 0.668, 16.688], [3.136, 3.916, 9.188], [4.357, 10.012, 8.686], [9.771, 6.56, 7.912], [8.321, 6.66, 9.903], [6.4, 3.652, 7.878], [5.002, 7.804, 5.835], [8.697, 2.614, 5.351], [0.316, 7.545, 10.093], [8.28, 0.032, 5.378], [10.229, 0.294, 9.798], [8.38, 0.741, 12.394], [1.734, 7.531, 12.438], [8.919, 0.047, 8.892], [7.144, 0.863, 11.359], [9.328, 3.619, 15.902], [6.719, 10.214, 5.782], [3.318, 1.574, 5.524], [5.481, 2.404, 7.307], [0.859, 1.386, 11.796], [8.792, -0.028, 13.768], [8.514, 4.124, 5.909], [2.264, 0.715, 9.599], [6.064, 8.851, 5.158], [6.253, 3.899, 11.015], [7.266, 7.554, 12.013], [1.253, 4.799, 7.619], [3.074, 8.522, 12.163], [7.067, 2.241, 22.381], [9.587, 9.233, 20.054], [8.532, 2.239, 23.774], [2.9, 5.842, 18.525], [10.96, 4.016, 20.519], [1.814, 5.742, 22.384], [1.814, 9.246, 22.381], [1.816, 2.245, 22.391], [9.79, 9.255, 22.184], [4.578, 7.495, 24.14], [7.637, 9.491, 14.366], [3.442, 2.773, 18.181], [3.145, 4.001, 20.327], [7.384, 3.987, 24.203], [4.541, 9.256, 22.185], [1.708, 0.309, 18.752], [9.546, 8.628, 16.068], [4.576, 3.993, 24.151], [5.954, 7.49, 22.675], [8.536, 5.738, 23.773], [5.521, 5.619, 18.178], [2.139, 7.494, 24.193], [9.792, 2.242, 22.192], [5.948, 0.492, 22.673], [2.85, 2.7, 16.359], [8.428, 7.557, 20.268], [8.237, 9.204, 18.296], [11.198, 0.495, 22.676], [5.668, 0.503, 20.571], [6.982, 7.439, 18.819], [4.306, 9.276, 20.063], [7.389, 7.49, 24.199], [4.305, 5.719, 20.053], [6.942, 0.493, 18.911], [8.536, 9.243, 23.77], [4.465, 2.365, 20.047], [11.0, 0.396, 20.502], [3.241, 0.639, 19.991], [3.286, 5.742, 23.77], [7.063, 9.241, 22.385], [3.285, 2.243, 23.778], [9.824, 3.994, 24.147], [6.728, 7.756, 16.716], [2.132, 0.492, 24.202], [0.813, 2.202, 18.691], [5.659, 4.123, 20.542], [8.466, 0.503, 20.234], [8.695, 1.924, 18.108], [9.823, 0.491, 24.148], [10.941, 7.539, 20.561], [6.038, 2.274, 18.779], [9.463, 5.674, 20.046], [7.381, 0.492, 24.199], [10.956, 9.188, 18.547], [4.574, 0.495, 24.147], [2.136, 3.996, 24.205], [11.201, 7.495, 22.671], [9.733, 2.22, 20.046], [1.749, 7.479, 19.023], [11.2, 3.991, 22.679], [10.889, 5.806, 18.618], [9.791, 5.744, 22.187], [9.828, 7.496, 24.14], [4.544, 5.74, 22.187], [3.285, 9.246, 23.768], [4.541, 2.247, 22.193], [5.948, 3.988, 22.678], [3.176, 7.486, 20.446], [7.065, 5.738, 22.388], [1.704, 4.146, 18.868], [5.698, 7.349, 20.416], [10.109, 9.513, 13.504], [8.024, 5.735, 18.593], [7.027, 0.463, 16.729], [1.918, 2.329, 13.035], [8.53, 3.802, 20.145], [8.286, 2.26, 16.33], [6.123, 5.857, 15.018], [9.811, 6.187, 11.968], [5.568, 4.884, 16.306], [4.094, 4.006, 15.546], [2.945, 3.184, 11.761], [1.004, 3.571, 13.865], [1.93, 8.531, 15.564], [10.586, 6.422, 14.643], [9.076, 1.069, 14.932], [7.65, 9.215, 16.301], [10.75, 8.188, 14.784], [1.496, 3.988, 16.726], [5.758, 9.303, 18.715], [2.936, 1.55, 14.428], [2.947, 9.098, 18.523], [2.939, 9.675, 13.263], [6.955, 4.069, 19.046], [3.066, 10.07, 15.225], [6.735, 3.369, 16.397], [10.797, 4.675, 15.391]]}, "run_times": ["melt and quench of 2 cells with the learned potential PET-MAD, 64 runs (169 atoms): 3,470 to 7,090 s each on 4 vCPUs (AMD EPYC, Intel Xeon).", "r²SCAN relaxation, 128 runs (169 atoms): 114 to 1,054 s each on 16 vCPUs (AMD EPYC, Intel Xeon).", "HSE06 single point, 4 runs (169 atoms): 475 to 845 s each on 16 vCPUs (AMD EPYC, Intel Xeon)."]}